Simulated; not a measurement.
{"formula": "KPu2I6", "space_group": "P-31m", "property": "orbital make-up of the electronic states", "method": {"name": "r²SCAN+U (U = 1 eV on Pu), with Löwdin's projections of the states", "program": "dft", "known_error": "We haven't tested it with a U on an f shell, and without a U another choice of orbitals often changes a share by 10 to 60% of itself, and typically moves a centre by 0.1 eV, or by 0.3 for an early metal's d and 0.7 for a metal's p."}, "notes": ["The DFT code projects the states on free atoms' orbitals, made orthogonal by Löwdin's method, and our own script averages over energy, so counts and shares are approximate.", "A shell's centre is the mean energy of the middle 80% of its filled states, over all its element's atoms, and its marks are the means around their 10% and 90% points. Its count includes its share of the bonds, so a formally empty shell has one too.", "Energies are from the valence-band top, and states are counted down to −12 eV, or −17 for K 3p, Pu 6d and I 5p. A shell may have gaps between its marks, so its centre is a mean and needn't be a level. Weight in a distant band can pull a mark far out, and the centre too.", "The U lowers the filled states of the shell that it acts on and raises the empty ones, so these figures depend on its size.", "In reality the 5f states of Pu are much changed by spin–orbit coupling and by correlation, which are left out, so their figures are only a rough guide.", "The shares of the highest filled and the lowest empty state are means over any states that are degenerate with them. Those within 0.3 eV can differ, since a flatter band nearby can outweigh that state.", "The rest of the states lies in shells that aren't named, such as most elements' outer s, or in no orbital, as between the atoms. Most metals' empty p shells aren't projected on, so their neighbours' counts and shares take in part of that weight.", "The d shell of Pu is wide enough to take in part of the neighbours' states, so its weight in the filled states can be too high.", "These states are calculated without spin–orbit coupling, which would split I 5p.", "The remaining notes are on the crystal's structure and ground state.", "In our tests, r²SCAN+U put plutonium's dihalides, Pu₂Cl₅ and Pu₂Br₅ 40 to 110 meV per atom below mixtures of the metal and the trihalide. That is doubtful, since a study of the phase diagram of Pu and PuCl₃ found no lower chloride (Los Alamos report LADC-5728).", "r²SCAN+U can choose the wrong magnetic order, or give one to a crystal that really has none."], "caution": "The crystal's structure or ground state is in some doubt; see the notes after the results.", "values": {"filled_shells": {"K 3p": {"electrons_per_atom": 6.0, "centre_eV": -15.19, "lower_mark_eV": -15.2, "upper_mark_eV": -15.2}, "Pu 6d": {"electrons_per_atom": 1.7, "centre_eV": null, "lower_mark_eV": null, "upper_mark_eV": -3.1}, "Pu 5f": {"electrons_per_atom": 5.6, "centre_eV": -1.3, "lower_mark_eV": -2.3, "upper_mark_eV": -0.6}, "I 5p": {"electrons_per_atom": 5.3, "centre_eV": -3.46, "lower_mark_eV": -4.3, "upper_mark_eV": -2.8}}, "shares_within_0.3_eV_of_the_valence_band_top_percent": {"Pu 5f": 95, "Pu 6d": 3, "I 5p": 1, "the rest": 1}, "shares_within_0.3_eV_of_the_conduction_band_bottom_percent": {"Pu 5f": 92, "I 5p": 6, "Pu 6d": 1, "the rest": 1}, "shares_of_the_highest_filled_state_percent": {"Pu 5f": 95, "Pu 6d": 3, "I 5p": 1, "the rest": 1}, "shares_of_the_lowest_empty_state_percent": {"Pu 5f": 93, "I 5p": 5, "Pu 6d": 1, "the rest": 1}, "other_spins_edge_below_the_valence_band_top_eV": 2.59, "other_spins_edge_above_the_conduction_band_bottom_eV": 1.9, "top_and_bottom_have_opposite_spins": false}, "structure": {"cell": {"a": 8.114, "c": 7.657}, "sites": [["K", "1a", 0, 0, 0], ["Pu", "2d", "1/3", "2/3", 0.5], ["I", "6k", 0.3627, 0, 0.2591]], "relaxed_in": "r²SCAN+U (U = 1 eV on Pu)", "starting_structure": "a guess, made by putting other elements into another crystal's structure, and relaxing or resizing it with learned potentials"}, "ground_state": {"method": "r²SCAN+U", "program": "dft", "energy_above_hull_meV_per_atom": 0, "magnetic_order": "ferromagnetic", "kind_of_order_is_decided_in_this_method": false}, "notes_on_the_results": {"notes": ["Part of Pu 6d lies far down, among the s bands, which pull its lower mark down to −13.6 eV, and can pull its centre too, which comes out at −5.29 eV, so neither is given as a value.", "The highest energy at which K 3p holds most of the states is −15.17 eV, and the next band begins 1.25 eV above that.", "The remaining notes are on the crystal's structure and ground state.", "The ground state's moments on plutonium are the spins alone, without the orbital moments that spin–orbit coupling brings. The real moments on plutonium, and their order, may be quite different, or they may vanish.", "The magnetic order is undecided, since the lowest states are too close to rank with confidence.", "An order of the f orbitals strains the crystal by up to 1.1% and shifts atoms by up to 0.03 Å, which is averaged out in the structure that is given.", "The electrons with a U may settle in several states, and this is the lowest that a search found in this cell. An order of f orbitals can distort a crystal far more here than it really does."]}, "run_times": {"this_property": ["r²SCAN+U single point with density of states (9 atoms, 4×4×4 k-mesh, 8×8×8 k-mesh for the density of states, spin-polarised): 1.7 min on 16 vCPUs (Intel Xeon)."]}}